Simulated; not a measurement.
{"formula": "CsGe2SbCl8", "space_group": "P-1", "property": "relaxed structure and formation energy", "method": {"name": "r²SCAN+rVV10", "program": "dft"}, "notes": ["The values with spin–orbit coupling rest on a further run, with no atom moved. All the others leave it out.", "The hull is built from a list of measured and predicted phases of these elements, in the same method. Most of those were relaxed by a learned potential and then loosely by DFT, which in a few left the potential's cell as it was.", "A label such as Cl1 counts that element's sites, in the structure's order.", "Our list of phases has no other structure of this formula, so none was compared.", "The gap of a halide in r²SCAN+rVV10 is typically 25 to 35% too narrow, by our tests."], "caution": "Some of these results are doubtful; see the notes after them.", "structure": {"cell": {"a": 5.906, "b": 7.255, "c": 9.012, "alpha": 81.61, "beta": 94.65, "gamma": 103.23}, "sites": [["Cs", "1a", 0, 0, 0], ["Ge", "2i", 0.4369, 0.6464, 0.3199], ["Sb", "1b", 0, 0, 0.5], ["Cl", "2i", 0.2021, 0.272, 0.2974], ["Cl", "2i", 0.053, 0.7131, 0.3489], ["Cl", "2i", 0.4124, 0.6975, 0.0678], ["Cl", "2i", 0.376, -0.0036, 0.6812]], "relaxed_in": "r²SCAN+rVV10", "before_relaxation": {"source": "a calculated one from the Alexandria database", "space_group": "P-1", "cell": {"a": 6.46, "b": 7.224, "c": 9.755, "alpha": 91.2, "beta": 95.86, "gamma": 98.49}, "sites": [["Cs", "1a", 0, 0, 0], ["Ge", "2i", 0.4428, 0.5783, 0.3093], ["Sb", "1b", 0, 0, 0.5], ["Cl", "2i", 0.2071, 0.2079, 0.3255], ["Cl", "2i", 0.2094, 0.7086, 0.453], ["Cl", "2i", 0.2712, 0.6131, 0.0982], ["Cl", "2i", 0.2968, 0.1136, 0.7125]]}}, "values": {"formation_energy_eV_per_atom": -1.205, "energy_above_hull_meV_per_atom": 69, "cohesive_energy_eV_per_atom": 3.05, "band_gap_eV": 2.58, "gap_is_direct": false, "least_direct_gap_eV": 2.64, "density_g_per_cm3": 3.06, "volume_Å3_per_atom": 30.95, "magnetic_order": "none", "formation_energy_with_spin_orbit_eV_per_atom": -1.201, "band_gap_with_spin_orbit_eV": 2.53, "least_direct_gap_with_spin_orbit_eV": 2.58, "dimensions_of_bonding": 3, "is_polar": false, "nearest_neighbours_Å": {"Ge–Cl": 2.25, "Sb–Cl": 2.62, "Cs–Cl": 3.53}, "neighbours": {"Cs": "10 Cl at 3.53 to 3.78 Å [2 more Cl at 4.48 Å]", "Ge": "4 Cl at 2.25 to 2.78 Å [GeCl₄, all to one side, with angles of 87 to 174°]", "Sb": "6 Cl (2 at 2.62, 2 at 2.65 and 2 at 2.74 Å) [SbCl₆ octahedron, angles 84 to 96°]", "Cl1 and Cl4": "1 Sb at 2.62 to 2.65 Å, 1 Ge at 2.57 to 2.78 Å (Sb–Cl–Ge 103 to 131°) and 1 Cs at 3.53 to 3.78 Å", "Cl2": "1 Ge at 2.47 Å, 1 Sb at 2.74 Å (Ge–Cl–Sb 122°) and 1 Cs at 3.54 Å", "Cl3": "1 Ge at 2.25 Å and 2 Cs at 3.60 and 3.70 Å"}, "shortest_distances_of_other_pairs_Å": {"Ge–Ge": 3.73}, "lowest_mixture_of_other_formulas": [{"formula": "CsSb4Cl13", "space_group": "I-4", "share_of_atoms": 0.375, "formation_energy_eV_per_atom": -1.262, "structure_is_by_analogy": true}, {"formula": "CsGeCl3", "space_group": "R3m", "share_of_atoms": 0.312, "formation_energy_eV_per_atom": -1.599, "structure_is_from": "the Materials Project"}, {"formula": "GeCl4", "space_group": "P2_1/c", "share_of_atoms": 0.26, "formation_energy_eV_per_atom": -1.155, "structure_is_from": "the Materials Project"}, {"formula": "Ge", "share_of_atoms": 0.052}], "energy_above_that_mixture_meV_per_atom": 69}, "notes_on_the_results": {"notes": ["DFT reaches this structure both by itself and after a learned potential has taken the relaxation's first steps. No distortion of lower symmetry was looked for, except any that an order of spins or orbitals brings, so the crystal may be unstable against one.", "The crystal's relaxation moved far from the starting structure.", "Through its 4 Cl, Ge shares corners with 3 Sb. Through its 6 Cl, Sb shares corners with 6 Ge. That count leaves out Cs.", "The formation energy is relative to bcc Cs, diamond Ge, rhombohedral Sb and Cl₂ molecules.", "No moments survive from a start with parallel spins.", "The band gap is indirect, from the zone-boundary point k = (0.5, 0, 0) to the zone-boundary point k = (0.5, 0, −0.5). The least direct gap lies at the zone-boundary point k = (0.5, 0, −0.5). Here k is in the reciprocal axes of the conventional cell."], "on_the_method": {"known_error": "On compounds with a large volume per atom in our tests, it missed measured formation enthalpies by 0.06 eV per atom and volumes by 1.7% on average. Its competing phases and elements may have used any of our builds. Put on one zero, their energies agreed within 0.13 meV per atom in nine of ten, but about one magnetic run in fifty ended in another state."}}, "run_times": {"relaxation_and_ground_state": ["The learned potential PET-MAD, first guess at the structure, which DFT may not use (12 atoms): 13 s on 4 vCPUs (AMD EPYC).", "r²SCAN+rVV10 single point, 2 runs (12 atoms, spin-polarised): 19 s (30 k-points) and 22 s (24 k-points) on 16 vCPUs (Intel Xeon).", "r²SCAN+rVV10 single point (12 atoms, 18 k-points): 13 s on 4 vCPUs (Intel Xeon).", "r²SCAN+rVV10 relaxation, 5 runs (12 atoms): from 9 s (32 k-points, 2 steps) to 47 s (30 k-points, 14 steps) on 16 vCPUs (Intel Xeon), summing to 96 s.", "r²SCAN+rVV10 single point with band energies, 3 runs (12 atoms, 32 k-points): from 7 s (bands at 15 k-points) to 24 s (bands at 118 k-points) on 16 vCPUs (Intel Xeon), summing to 51 s.", "r²SCAN+rVV10+SOC single point with band energies (12 atoms, 18 k-points, bands at 12 k-points): 7 s on 16 vCPUs (AMD EPYC).", "Together these used 54 vCPU-minutes."]}}